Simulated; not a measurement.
{"formula": "HfPtSn", "space_group": "F-43m", "property": "Raman spectrum", "method": {"name": "harmonic modes at Γ, from force constants, Born charges and Raman tensors by perturbation theory in r²SCAN, with Placzek's formula for a powder's areas at 532 nm and 300 K, off resonance", "program": "The DFT code, with our own scripts for the modes, their symmetries and their areas", "known_error": "In our tests on 40 insulators, half of 110 measured Raman lines were met within 1.4%, and nine in ten within 7%; the line of largest area was the one that is measured strongest in 8 of 10 crystals (whose spectra we took from memory), and no efficiency was set against a measured one."}, "notes": ["Strongest means of largest area. Widths aren't calculated, and a narrow line may stand taller.", "Stability away from Γ wasn't calculated.", "The values leave out spin–orbit coupling.", "The remaining notes are on the crystal's structure and ground state.", "In an intermetallic compound, boride, carbide or silicide of a transition metal, the gap in r²SCAN can be too wide as well as too narrow.", "With spin–orbit coupling a gap in r²SCAN is usually too narrow, so it needn't be nearer the real one than the gap without."], "caution": "Some of these results are doubtful; see the notes after them.", "values": {"lines_allowed_by_symmetry": 2, "strongest_line_cm-1": 153, "strongest_line_percent_of_area": 94, "strongest_line_efficiency_1e-9_per_cm_per_sr": 5500, "total_efficiency_1e-9_per_cm_per_sr": 5800, "lines": [{"frequency_cm-1": 153, "symmetry": "T2", "area_percent_of_strongest": 100, "kinetic_energy_and_motion": "Hf 64%, Pt 21%"}, {"frequency_cm-1": 171, "symmetry": "T2", "area_percent_of_strongest": 6, "kinetic_energy_and_motion": "Sn 61%, Pt 39%"}], "optical_modes_by_where_symmetry_allows_them": {"Raman and infrared": "2T2"}, "mean_electronic_permittivity": 14.71}, "structure": {"cell": {"a": 6.344}, "sites": [["Hf", "4a", 0, 0, 0], ["Pt", "4c", 0.25, 0.25, 0.25], ["Sn", "4b", 0.5, 0.5, 0.5]], "relaxed_in": "r²SCAN", "starting_structure": "a calculated one from the Open Quantum Materials Database"}, "ground_state": {"method": "r²SCAN", "program": "dft", "energy_above_hull_meV_per_atom": 0, "magnetic_order": "none"}, "notes_on_the_results": {"notes": ["With a least direct gap of only 2.18 eV in r²SCAN, the Raman strengths are rough, and in our test a gap of 1.2 eV gave ZnO the wrong strongest line. They grow fast as a gap narrows, so any error in the gap shows in them, and a laser of 2.33 eV that is near the real gap, or above it, gives other strengths, by resonance.", "Polar modes are given at their transverse frequencies, with only the Raman area that is scattered within about 15 cm⁻¹ of those. Their longitudinal and oblique waves scatter at other frequencies, up to 187 cm⁻¹, and are left out of the lines, the total and the shares."]}, "run_times": {"this_property": ["r²SCAN DFPT Γ-point phonons, permittivity and Born charges with their ground state (3 atoms, 6×6×6 k-mesh, further k-points of its own for the field's response): 14 s on 4 vCPUs (AMD EPYC).", "r²SCAN DFPT Raman tensors and χ⁽²⁾ with their ground state (3 atoms, 5×5×5 k-mesh, 8×8×8 k-mesh for the density and further k-points of its own for the field's response): 24 s on 16 vCPUs (AMD EPYC).", "Together these used 7.3 vCPU-minutes."]}}